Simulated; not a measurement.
{"formula": "KCN", "space_group": "Pmmn", "property": "the elastic constants, and the bulk, shear and Young's moduli, in HSE06+D3", "method": {"name": "small strains in HSE06, starting from the crystal as relaxed in HSE06+D3", "program": "dft", "run_in": "HSE06+D3", "as_run": ["The DFT code strained the relaxed crystal in HSE06+D3. Its stresses are corrected for a coarse k-mesh by runs of r²SCAN+rVV10."], "by_quantity": ["bulk modulus: HSE06+D3, Hill's mean", "elastic constant C₁₁, elastic constant C₁₂, elastic constant C₁₃, elastic constant C₃₃, elastic constant C₄₄, elastic constant C₆₆: HSE06+D3; in the model cell's axes, which needn't be the real crystal's"], "in_general": "The crystal is relaxed in HSE06, with D3 dispersion if its ground state is in HSE06+D3 or has layers, chains or molecules, and strained slightly along each independent direction, in its magnetic order. Each cell's atoms are relaxed on a coarse k-mesh, and r²SCAN's change of stress on a fine one corrects for that, except in magnetic, correlated or nearly gapless insulators. The moduli are Hill's means at 0 K. The DFT code relaxes the crystal and each strained cell's atoms, and gives the stresses. Our own scripts combine them and fit the constants.", "caveats": ["At room temperature it is cubic, with its CN ions oriented at random. This is the ordered orthorhombic form that it takes when cold."]}, "notes": ["The DFT code strained the relaxed crystal in HSE06+D3. Its stresses are corrected for a coarse k-mesh by runs of r²SCAN+rVV10."], "caution": "Some of these results are doubtful; see the notes after them.", "values": {"bulk_modulus_in_HSE06+D3_in_GPa": 19, "shear_modulus_in_HSE06+D3_in_GPa": 6, "Young's_modulus_in_HSE06+D3_in_GPa": 17}, "structure": {"origin_choice": 2, "cell": {"a": 4.115, "b": 6.023, "c": 5.269}, "sites": [["K", "2a", 0.25, 0.25, 0.2232], ["C", "2b", 0.25, 0.75, 0.3641], ["N", "2b", 0.25, 0.75, 0.143]], "relaxed_in": "HSE06+D3", "starting_structure": "a calculated one from the Materials Cloud three-dimensional crystals database, as copied in the data set Massive Atomic Diversity"}, "notes_on_the_results": {"notes": ["Elastic constants in GPa (atoms relaxed under strains of about 1%, x along a and y in the plane of a and b): C₁₁ = 29.6, C₁₂ = 3.2, C₁₃ = 23.1, C₂₂ = 38.6, C₂₃ = 5.4, C₃₃ = 44.5, C₄₄ = 3.0, C₅₅ = 3.9, C₆₆ = 3.9.", "A polycrystal, by Hill's mean: bulk modulus 18.8 GPa, shear modulus 6.2 GPa, Young's modulus 16.7 GPa, Poisson's ratio 0.35. The crystal is so anisotropic that the mean is only a rough guide, since Reuss's and Voigt's bounds put the shear modulus between 4.8 and 7.6 GPa.", "Held at the hybrid's lattice and not its own, and with its atoms relaxed, r²SCAN+rVV10 gives a bulk modulus of 19.8 GPa and a shear modulus of 5.6 GPa."]}, "run_times": {"this_calculation": ["r²SCAN+rVV10 relaxation in a fixed cell for the elastic constants (6 atoms, 144 k-points, 4 steps): 31 s on 4 vCPUs (Intel Xeon).", "r²SCAN+rVV10 relaxation in a fixed cell for the elastic constants, 6 runs (6 atoms, 144 k-points): from 9 s (4 steps) to 25 s (5 steps) on 16 vCPUs, summing to 97 s.", "HSE06+D3 relaxation in a fixed cell for the elastic constants, 6 runs (6 atoms, 36 k-points): from 13 s (1 step) to 52 s (3 steps) on 16 vCPUs, summing to 2.7 min.", "r²SCAN+rVV10 single point for the elastic constants, 12 runs (6 atoms): from 5 s (36 k-points) to 9 s (144 k-points) on 4 vCPUs, summing to 77 s.", "Together these used 76 vCPU-minutes."]}}